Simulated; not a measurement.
{"formula": "SrLaInO4", "space_group": "Pca2_1", "property": "point defect", "of": {"defect": "Li on Sr's site"}, "method": {"name": "r²SCAN supercell at one k-point, searched from several starting structures in PBEsol, corrected for its size, and set against HSE06's band edges", "program": "VASP 6.6.1, with our DFT code for the band edges and the permittivity, and pydefect 0.10.1 for the correction", "known_error": "Twenty-four acceptors' levels were 0.26 eV from measured ones on average, and mostly too deep, and localised holes were up to 0.8 eV too deep; formation energies were 0.5 eV off for Schottky and Frenkel pairs, nearly all in halides, and a like calculation of neutral oxygen vacancies was 0.8 eV off."}, "notes": ["Charges from +3 to −1 were calculated, in a supercell of 112 atoms whose images lie 11.9 Å apart. There, at one mean-value k-point, away from Γ, VASP relaxed 17 defect structures with PBEsol, and then, with r²SCAN, the best at each charge that the defect held. A relaxation stops, often at its first step in the second functional, once it is predicted to gain under 4 meV more in the first or 8 meV in the second, and that gain is counted. One that runs out of steps may have up to 50 meV left. The size correction (after Kumagai and Oba) uses a static permittivity of 17.6 to 17.9 by axis.", "This Li has no valence electron left to give once the defect's charge is −1, so at +1 the further holes are on the host's atoms. Only the nearest neighbours are listed, so longer bonds may be left out. HSE06 often makes so wide a gap too narrow, by a few tenths of an eV or, in the widest, by over 2 eV, so levels may lie further from one edge or both than is given, and one just inside the true gap may be missed. The edges' error also passes into the formation energies of charged states, and of those with a shallow or localised carrier.", "The remaining notes are on the crystal's structure and ground state.", "The gap in r²SCAN is typically 20 to 30% too narrow, by our tests."], "caution": "Some of these results are doubtful; see the notes after them.", "structure": {"cell": {"a": 12.557, "b": 5.945, "c": 5.86}, "sites": [["Sr", "4a", 0.1477, 0.2067, 0], ["La", "4a", 0.146, 0.6932, 0.4808], ["In", "4a", 0.0005, 0.2461, 0.4895], ["O", "4a", 0.0281, 0.46, 0.7804], ["O", "4a", 0.0324, 0.9511, 0.69], ["O", "4a", 0.1696, 0.3008, 0.4138], ["O", "4a", 0.1744, 0.7756, 0.0823]], "relaxed_in": "r²SCAN", "starting_structure": "a calculated one from the Materials Project"}, "values": {"host_band_gap_eV": 4.31, "stable_charges": null, "transition_levels": [{"charges": "+1/0", "above_valence_band_eV": null, "below_conduction_band_eV": null}, {"charges": "0/-1", "above_valence_band_eV": null, "below_conduction_band_eV": null}], "formation_energy_with_fermi_level_at_valence_band_top_eV": {"+2": null, "+1": null, "0": 2.04, "-1": 2.97}, "formation_energy_with_fermi_level_in_mid_gap_eV": 0.81, "growth_for_these_energies": {"favours_the_defect": "most", "chemical_potentials_from_elements_at_0_K_eV": {"Li": -2.46, "Sr": -4.85}, "in_equilibrium_with": ["the phases into which the crystal would decompose, in its place", "O₂ gas at 1000 K and 1 bar", "solid La₂O₃ from the Materials Project", "solid SrO from the Materials Project", "solid LiSrLaO₃ from OQMD"]}, "unpaired_electrons": {"+1": null, "0": 1, "-1": 0}, "capture_of_a_carrier": {"charge_before": 0, "captures": "electron", "zero_phonon_line_eV": 3.38, "relaxation_energy_eV": 1.14, "mean_phonon_energy_meV": 44, "huang_rhys_factor": 25.9, "classical_barrier_to_nonradiative_capture_eV": 1.1, "emission_peak_if_radiative_eV": 2.24, "emission_width_at_300_K_eV": 0.63}}, "ground_state": {"method": "r²SCAN", "program": "our DFT code", "energy_above_hull_meV_per_atom": 35, "magnetic_order": "none"}, "notes_on_the_results": {"notes": ["Aligned by the mean electrostatic potential, HSE06's valence-band top lies 0.64 eV below r²SCAN's, and its conduction-band bottom 0.17 eV above r²SCAN's, whose gap is 3.50 eV with the supercell's settings. Unless it is said below, a deep level stays put while those edges move, so its depth changes by that edge's shift.", "The level (+1/0) isn't settled, since if the localised hole comes out too deep, it comes out too near the valence band. At the level (0/−1) the hole is localised on a pair of O that were 3.08 Å apart. Its energy is taken from the orbital that it empties, in the distorted cell with that orbital filled, since r²SCAN would spread it out, and moves with the valence-band top from r²SCAN to HSE06.", "At a charge of −1, it has 3 O at 2.07 to 2.17 Å, where Sr had 6 O at 2.41 to 2.78 Å (of which 3 O are now 3.27 to 3.61 Å away), and lies 0.7 Å off the site. At a charge of +1, it has 3 O at 2.03 to 2.13 Å, where Sr had 6 O at 2.41 to 2.78 Å (of which 3 O are now 3.31 to 3.69 Å away), and lies 0.9 Å off the site, and one O atom has moved 1.7 Å off its site, and two O have formed a bond of 1.54 Å. At a charge of 0 the defect has the localised hole. It is shared by two O, which close from 3.08 to 2.64 Å and hold 62% and 26% of its orbital.", "These energies put the crystal 35 meV per atom above its competing phases of other formulas, so it is taken as level with them, which narrows the chemical potentials' range or fixes them.", "At a charge of 0 the defect can capture an electron from the conduction-band bottom, which frees 3.38 eV. The atoms then move, by 6.6 amu^½ Å in mass-weighted distance, and give 1.14 eV to phonons, so the emission peaks at 2.24 eV. Of that relaxation, 0.29 eV is the correction for the cell's size, mostly for the ions' polarisation beyond it. The motion and its forces are only those within the cell. By the forces that set off that motion, the phonons' mean energy is 44 meV, and so the Huang–Rhys factor is 26. That makes the band 0.53 eV wide at half its height in the cold, and 0.63 eV at 300 K. The two states' parabolas cross 1.1 eV up, which is the classical barrier to capture without light. Any error in HSE06's gap passes into these energies. Stiff modes rule the phonons' mean energy, so the Huang–Rhys factor is a lower bound. In our tests in GaN, this method's emission peaks were 0.15 to 0.9 eV too low.", "Where this defect's charge is +2 or +1, an atom has left its site, or a carrier lies some way off, so the defect has no clear centre. The size correction's point charge is then put at whichever of several places, among the defect's parts, makes the correction largest. One point charge describes so extended a defect only roughly, so those energies and their levels are less sure.", "By this method a hole also traps itself in the perfect crystal, by 0.48 eV, so no more than the rest of its depth binds it to the defect.", "O₂ is taken as no richer than at 1000 K and 1 bar, and all else is at 0 K. With the Fermi level less than 1.34 eV below the conduction-band bottom its energy is below zero, so it would form until it had pushed the Fermi level back.", "With two or more holes, this defect may have a lower structure than the search found, since two O atoms can then bond, and not every pair was tried. So the values that this is likeliest to change aren't given, and the others are for the structures that were found."]}, "run_times": {"this_property": ["Our DFT code, r²SCAN single point (28 atoms, 24 k-points): 27 s on 4 vCPUs (Intel Xeon 6975P-C).", "Our DFT code, HSE06 single point with band energies (28 atoms, 18 k-points, bands at 1 k-point): 2.5 min on 16 vCPUs (AMD EPYC).", "Our DFT code, r²SCAN single point with band energies (28 atoms, 75 k-points, bands at 4 k-points): 16 s on 4 vCPUs (AMD EPYC 9R05).", "Our DFT code, r²SCAN DFPT Γ-point phonons, permittivity and Born charges with their ground state (28 atoms, 24 k-points, further k-points of its own for the field's response): 7.1 min on 4 vCPUs (Intel Xeon 6975P-C).", "pydefect, finite-size charge corrections, 26 runs: 2 to 4 s each on 4 vCPUs, summing to 65 s.", "Its runs, timed or not, include those on the perfect crystal, and any on an element, but not those behind its hull of competing phases."]}}